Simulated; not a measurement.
{"formula": "Cs4SBrF", "space_group": "P2_1/m", "property": "band gap", "method": {"name": "HSE06, without phonons or spin–orbit coupling, but for the values that name the coupling", "program": "dft", "known_error": "In our tests on 150 semiconductors to which it gave 1 to 4 eV, HSE06 missed the measured gap by 0.3 eV on average, and was up to about 1 eV too narrow in ionic ones."}, "notes": ["Coordinates of k are in the reciprocal axes of the conventional cell."], "values": {"band_gap_eV": 2.72, "gap_type": "indirect, but nearly direct", "valence_top_at": "zone-boundary point k = (0.5, 0, 0)", "conduction_bottom_at": "Γ", "least_direct_gap_eV": 2.74, "least_direct_gap_at": "Γ", "band_gap_with_spin_orbit_eV": 2.72}, "structure": {"cell": {"a": 7.989, "b": 7.534, "c": 10.049, "beta": 109.72}, "sites": [["Cs", "2e", 0.0652, 0.25, 0.4203], ["Cs", "2e", 0.073, 0.25, 0.8705], ["Cs", "4f", 0.4828, 0.0057, 0.2707], ["S", "2e", 0.7382, 0.25, 0.5622], ["Br", "2e", 0.7523, 0.25, 0.0615], ["F", "2e", 0.2715, 0.25, 0.7021]], "relaxed_in": "r²SCAN+rVV10", "starting_structure": "a calculated one from the Alexandria database"}, "ground_state": {"method": "r²SCAN+rVV10", "program": "dft", "energy_above_hull_meV_per_atom": 90, "band_gap_eV": 2.13, "magnetic_order": "none"}, "notes_on_the_results": {"notes": ["Spin–orbit coupling doesn't change the gap in r²SCAN on this structure, and so is taken not to change HSE06's."]}, "run_times": {"this_property": ["HSE06 single point with band energies (14 atoms, 3×3×3 k-mesh, bands at 7 k-points): 28 s on 32 vCPUs (Intel Xeon).", "r²SCAN single point (14 atoms, 3×3×3 k-mesh): 18 s on 4 vCPUs (Intel Xeon).", "r²SCAN single point (14 atoms, 72 k-points): 12 s on 16 vCPUs (Intel Xeon).", "r²SCAN single point with band energies, 2 runs (14 atoms, 3×3×3 k-mesh): 4 s (bands at 20 k-points) and 16 s (bands at 56 k-points) on 16 vCPUs.", "r²SCAN+SOC single point with band energies (14 atoms, 3×3×3 k-mesh, with a search for the band edges over many further k-points): 40 s on 16 vCPUs (Intel Xeon).", "Together these used 35 vCPU-minutes.", "Of these, the runs added for a study of the band edges with spin–orbit coupling (methods run: r²SCAN, r²SCAN+SOC) used 20 vCPU-minutes.", "A calculation may also rest on runs that weren't added for it."]}}